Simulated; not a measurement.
{"material": "amorphous SiO₂/largely crystalline HfO₂ with an oxide layer of 50% Sr and 50% Ti", "family": "dipole layers between amorphous silica and largely crystalline hafnia", "design": {"dopant": "Sr", "codopant": "Ti", "share": 50}, "added_cations_1e14_per_cm2": {"Sr": 3.63, "Ti": 3.63}, "method": "Learned potentials made this structure. NEP89 quenched the two films, and PET-MAD relaxed them, and then, with every mass set to 25 u, melted the middle of the stack at 5000 K, held it at 3200 K for 4.5 ps, cooled it to 1400 K in 9 ps and then to 100 K, and relaxed it. r²SCAN at 500 eV (PAW, Γ point, dipole correction) then relaxed it for up to 12 steps, towards 0.12 eV/Å. Atoms tagged 0 stayed where the potentials put them, and those tagged 2 moved as one body. The undoped stacks' and crystalline oxides' values were calculated beforehand in the DFT code, with the same PAW files. A threshold shift is the vacuum step of a blank, which is the same stack with a layer of HfO₂, less this stack's.", "check_against_measurements": "This method missed its check: for six elements, differences between mean shifts were 0.32 V off, where 0.25 was allowed and predicting no change gives 0.44. That supports a large change's direction, and not its size. The other quantities are unchecked. Measured with Sr alone, in other stacks: the most negative of five caps of unknown dose (Kirsch et al., Applied Physics Letters, 2008), whose shifts were 0.25 to 0.6 V in size (Sivasubramani et al., VLSI Symposium 2007). Measured with Ti alone, in other stacks: about +0.25 V for 1 nm of its oxide (Maeng et al., Applied Physics Letters 96, 082905, 2010).", "limits": "There is no silicon channel, gate metal or fixed charge, and the layer was put at the interface by hand. The potentials have no explicit long-range electrostatics. PET-MAD's energies favour large dipoles more than r²SCAN's do, so it probably exaggerates differences between layers. The slab's free faces can set its gap. The melt's height is fixed by an assumed volume for each oxide, which the added thickness mostly repeats.", "note": "This is one small glass. Its step scatters from glass to glass by 0.6 to 1.2 V, depending on the layer, so only the mean of many is a prediction. A state's shares are as the DFT code divides it among the atoms, and another division would give other shares.", "zero_of_the_shifts": "The blank only adds HfO₂ to HfO₂, which should shift nothing, yet its vacuum step lies 0.26 ± 0.05 V from that of the stack with no layer, for an unknown cause. So the zero of these shifts is unsure by about that much, and those from the blank were mostly more negative than the measured ones.", "threshold_shift_of_all_cells_V": {"mean": -0.597, "standard_error": 0.075, "cells": 128, "mean_from_the_stack_with_no_layer": -0.332}, "r2SCAN": {"vacuum_step_hafnia_less_silica_eV": -0.792, "slab_gap_eV": 3.174, "highest_filled_state_shares": {"Si": 0.0, "O": 0.95, "Hf": 0.05, "Sr": 0.0, "Ti": 0.0}, "lowest_empty_state_shares": {"Si": 0.02, "O": 0.22, "Hf": 0.01, "Sr": 0.0, "Ti": 0.75}, "threshold_shift_V": -1.14, "largest_force_left_eV_per_angstrom": 0.106, "dopants": {"Sr": {"effective_coordination_number": 5.1, "oxygen_bond_angstrom": 2.522, "share_of_its_oxygens_on_Si": 0.55, "share_of_its_oxygens_on_Hf": 0.4}, "Ti": {"effective_coordination_number": 3.97, "oxygen_bond_angstrom": 1.831, "share_of_its_oxygens_on_Si": 0.43, "share_of_its_oxygens_on_Hf": 0.36}}, "Si_O_Si_bridges": 42, "oxygens_on_one_Si": 12, "O_O_bonds": 0}, "structure_from_the_learned_potentials": {"cell_angstrom": [10.5, 10.5, 29.0], "elements": "Si O O O O Si Si O O O Si O Si O O Si Si O Si Si O O O O O O O Si O O Si O O O O O O O Si O Si Si O O Si O Si O O O O Si O O O O Si O O O Si O O Si O O Si O O Si Si Si O Hf Hf O O O O O O O O Hf O Hf O O O O O Hf O Hf O Hf O O O O O Hf Hf O O Hf Hf O O O O O Hf Hf O O O O Hf Hf O O O O Hf Hf O O O O Hf Hf O O Hf Hf O Hf Hf O O O Hf O O O Sr Sr Ti O O O O O Sr O Ti Sr O Ti O O Ti O", "tags": "00000101101101110010101010110010110000110110010101101101111000011010010022122212111111222121212112212111221211122211112212211211122222211221221111111111111111111111", "positions_angstrom": [[2.89, 8.423, 5.865], [7.888, 6.806, 6.213], [8.286, 2.009, 7.191], [9.665, 8.575, 5.717], [4.387, 8.602, 5.289], [7.134, 0.982, 10.828], [6.776, 9.222, 8.746], [4.309, 3.852, 9.634], [9.413, 3.526, 13.427], [8.072, 8.752, 7.882], [9.578, 8.584, 11.3], [9.194, 7.254, 10.455], [1.938, 3.24, 6.932], [6.173, 8.251, 9.904], [6.83, 7.287, 12.341], [8.572, 5.828, 9.953], [1.843, 8.073, 8.406], [3.144, 2.26, 6.452], [8.094, 7.395, 13.329], [1.388, 6.0, 6.406], [6.019, 2.17, 10.616], [4.971, 0.527, 5.7], [3.759, 5.234, 13.655], [1.742, 9.541, 5.507], [9.022, 4.674, 11.03], [8.966, 5.626, 8.401], [7.605, 7.402, 14.856], [8.513, 4.656, 12.606], [0.643, 9.047, 7.865], [0.4, 2.81, 6.628], [9.908, 0.884, 10.218], [2.182, 4.626, 6.169], [4.698, 6.454, 11.424], [6.987, 4.543, 13.0], [7.006, 9.18, 5.454], [5.868, 2.868, 6.144], [1.496, 6.551, 7.938], [10.315, 5.756, 6.109], [3.894, 6.626, 12.875], [6.952, 5.854, 10.118], [8.16, 8.385, 6.288], [2.079, 8.446, 11.526], [7.029, 0.119, 9.478], [10.125, 0.452, 6.237], [8.85, 5.644, 6.778], [0.608, 1.088, 11.275], [0.329, 9.528, 6.327], [2.222, 8.211, 9.937], [4.987, 1.571, 8.203], [8.601, 1.684, 10.77], [2.14, 4.346, 11.112], [9.874, 1.693, 7.209], [9.452, 9.82, 10.285], [2.811, 9.812, 11.978], [2.157, 7.042, 5.429], [2.415, 7.086, 12.346], [6.143, 6.998, 10.926], [3.031, 1.962, 10.581], [9.113, 6.107, 13.165], [5.635, 9.435, 7.619], [4.702, 1.822, 6.611], [6.578, 3.609, 8.505], [3.113, 8.473, 7.482], [8.668, 2.833, 14.763], [8.798, 8.715, 12.718], [1.97, 3.516, 8.517], [2.72, 3.476, 9.949], [10.328, 1.296, 8.694], [8.047, 4.34, 6.314], [5.429, 2.759, 9.22], [7.188, 3.207, 7.036], [5.518, 9.542, 6.006], [3.556, 2.178, 21.883], [0.055, 0.708, 23.276], [8.859, 7.618, 18.574], [7.051, 2.177, 21.888], [5.3, 4.665, 23.653], [5.306, 7.106, 23.704], [5.064, 5.994, 19.282], [5.307, 9.914, 23.649], [7.232, 6.428, 18.148], [4.71, 2.124, 16.018], [0.098, 8.994, 17.89], [1.669, 7.596, 18.053], [9.597, 1.946, 15.723], [0.032, 4.982, 19.518], [0.052, 4.705, 21.696], [0.05, 7.429, 21.891], [0.061, 9.956, 21.692], [5.194, 8.72, 20.067], [1.808, 9.912, 23.647], [3.814, 8.513, 15.587], [3.553, 4.706, 21.697], [3.59, 9.952, 19.605], [0.053, 2.18, 21.89], [3.591, 4.646, 19.615], [10.426, 6.472, 18.026], [3.554, 7.426, 21.893], [8.801, 4.665, 23.651], [8.846, 6.127, 19.986], [7.058, 7.425, 21.884], [1.587, 2.414, 18.229], [7.059, 4.917, 19.569], [2.079, 5.98, 19.201], [1.808, 1.853, 23.699], [3.556, 0.707, 23.274], [5.463, 2.284, 17.893], [8.8, 7.109, 23.711], [9.042, 8.914, 20.042], [8.501, 9.871, 15.344], [6.793, 3.888, 17.873], [3.56, 9.951, 21.692], [7.054, 5.959, 23.28], [8.802, 3.295, 22.178], [4.722, 0.81, 18.905], [4.374, 7.81, 13.828], [5.344, 7.477, 16.402], [8.747, 3.598, 19.725], [7.053, 0.71, 23.278], [8.803, 8.545, 22.176], [0.55, 8.591, 11.892], [1.801, 4.661, 23.652], [8.808, 9.918, 23.644], [5.37, 3.52, 20.036], [8.707, 2.704, 17.597], [1.803, 8.542, 22.175], [1.951, 0.739, 19.353], [1.926, 1.909, 16.322], [1.735, 8.745, 19.945], [5.301, 1.858, 23.706], [5.303, 3.297, 22.178], [5.307, 8.543, 22.177], [1.797, 7.104, 23.705], [7.054, 9.955, 21.695], [0.049, 5.957, 23.281], [5.606, 7.722, 18.38], [1.702, 3.562, 20.056], [1.804, 3.295, 22.176], [3.551, 5.957, 23.283], [0.134, 3.783, 17.909], [8.802, 1.858, 23.705], [7.055, 4.703, 21.696], [0.132, 10.182, 19.558], [5.701, 9.897, 15.118], [6.782, 0.216, 12.187], [7.319, 8.828, 17.731], [6.357, 5.32, 15.618], [4.893, 3.664, 12.26], [7.173, 8.993, 15.867], [4.605, 1.462, 13.421], [3.614, 8.664, 17.958], [7.348, 2.031, 14.239], [2.157, 7.54, 16.113], [7.241, 1.417, 17.574], [0.274, 10.421, 15.841], [2.165, 2.126, 13.502], [2.281, 1.094, 11.976], [1.304, 4.661, 13.218], [3.47, 3.366, 18.104], [6.153, 0.724, 13.862], [10.143, 1.257, 18.38], [2.885, 10.26, 15.191], [3.241, 1.528, 15.091], [8.292, 3.966, 15.852]]}, "structure_after_r2SCAN": {"cell_angstrom": [10.5, 10.5, 29.0], "elements": "Si O O O O Si Si O O O Si O Si O O Si Si O Si Si O O O O O O O Si O O Si O O O O O O O Si O Si Si O O Si O Si O O O O Si O O O O Si O O O Si O O Si O O Si O O Si Si Si O Hf Hf O O O O O O O O Hf O Hf O O O O O Hf O Hf O Hf O O O O O Hf Hf O O Hf Hf O O O O O Hf Hf O O O O Hf Hf O O O O Hf Hf O O O O Hf Hf O O Hf Hf O Hf Hf O O O Hf O O O Sr Sr Ti O O O O O Sr O Ti Sr O Ti O O Ti O", "tags": "00000101101101110010101010110010110000110110010101101101111000011010010022122212111111222121212112212111221211122211112212211211122222211221221111111111111111111111", "positions_angstrom": [[2.89, 8.423, 5.865], [7.888, 6.806, 6.213], [8.286, 2.009, 7.191], [9.665, 8.575, 5.717], [4.387, 8.602, 5.289], [7.14, 1.008, 10.796], [6.776, 9.222, 8.746], [4.317, 3.874, 9.605], [9.501, 3.615, 13.362], [8.072, 8.752, 7.882], [9.598, 8.621, 11.26], [9.2, 7.301, 10.409], [1.938, 3.24, 6.932], [6.172, 8.273, 9.908], [6.844, 7.322, 12.342], [8.585, 5.866, 9.939], [1.843, 8.073, 8.406], [3.144, 2.26, 6.452], [8.138, 7.461, 13.287], [1.388, 6.0, 6.406], [6.011, 2.184, 10.608], [4.971, 0.527, 5.7], [3.835, 5.331, 13.678], [1.742, 9.541, 5.507], [9.075, 4.719, 10.988], [8.966, 5.626, 8.401], [7.689, 7.513, 14.82], [8.577, 4.731, 12.561], [0.643, 9.047, 7.865], [0.4, 2.81, 6.628], [9.91, 0.92, 10.218], [2.182, 4.626, 6.169], [4.714, 6.486, 11.418], [7.051, 4.616, 12.947], [7.006, 9.18, 5.454], [5.868, 2.868, 6.144], [1.496, 6.551, 7.938], [10.315, 5.756, 6.109], [3.929, 6.712, 12.873], [6.967, 5.882, 10.119], [8.16, 8.385, 6.288], [2.091, 8.485, 11.52], [7.04, 0.128, 9.458], [10.125, 0.452, 6.237], [8.85, 5.644, 6.778], [0.602, 1.137, 11.28], [0.329, 9.528, 6.327], [2.23, 8.225, 9.933], [4.987, 1.571, 8.203], [8.598, 1.725, 10.741], [2.201, 4.368, 11.123], [9.874, 1.693, 7.209], [9.482, 9.855, 10.25], [2.808, 9.859, 11.972], [2.157, 7.042, 5.429], [2.441, 7.134, 12.348], [6.16, 7.025, 10.928], [3.033, 1.964, 10.514], [9.166, 6.189, 13.106], [5.635, 9.435, 7.619], [4.702, 1.822, 6.611], [6.578, 3.609, 8.505], [3.113, 8.473, 7.482], [8.737, 2.971, 14.706], [8.793, 8.788, 12.65], [1.97, 3.516, 8.517], [2.734, 3.496, 9.939], [10.328, 1.296, 8.694], [8.047, 4.34, 6.314], [5.424, 2.764, 9.212], [7.188, 3.207, 7.036], [5.518, 9.542, 6.006], [3.654, 2.481, 21.747], [0.154, 1.01, 23.14], [8.958, 7.899, 18.459], [7.15, 2.48, 21.752], [5.399, 4.968, 23.517], [5.405, 7.409, 23.568], [5.149, 6.273, 19.166], [5.406, 10.217, 23.513], [7.325, 6.717, 18.064], [4.823, 2.372, 15.937], [0.198, 9.294, 17.753], [1.749, 7.882, 17.935], [9.676, 2.126, 15.685], [0.142, 5.268, 19.377], [0.151, 5.008, 21.56], [0.148, 7.732, 21.755], [0.159, 10.26, 21.556], [5.284, 9.005, 19.93], [1.906, 10.215, 23.511], [3.896, 8.712, 15.505], [3.651, 5.009, 21.561], [3.679, 10.218, 19.474], [0.152, 2.483, 21.754], [3.68, 4.932, 19.487], [10.52, 6.761, 17.894], [3.652, 7.73, 21.757], [8.9, 4.968, 23.516], [8.961, 6.412, 19.86], [7.156, 7.728, 21.749], [1.687, 2.695, 18.103], [7.155, 5.208, 19.452], [2.172, 6.264, 19.065], [1.906, 2.156, 23.563], [3.655, 1.01, 23.138], [5.556, 2.569, 17.832], [8.898, 7.412, 23.575], [9.139, 9.203, 19.907], [8.575, 10.039, 15.168], [6.886, 4.18, 17.759], [3.658, 10.254, 21.556], [7.152, 6.262, 23.144], [8.9, 3.598, 22.042], [4.79, 1.105, 18.818], [4.421, 7.942, 13.754], [5.406, 7.649, 16.306], [8.844, 3.886, 19.602], [7.151, 1.012, 23.143], [8.902, 8.848, 22.04], [0.556, 8.608, 11.876], [1.9, 4.964, 23.516], [8.906, 10.221, 23.508], [5.459, 3.797, 19.891], [8.787, 2.963, 17.539], [1.901, 8.846, 22.04], [2.047, 1.006, 19.185], [2.011, 2.161, 16.198], [1.834, 9.022, 19.812], [5.4, 2.161, 23.57], [5.401, 3.6, 22.042], [5.405, 8.846, 22.041], [1.896, 7.407, 23.569], [7.153, 10.258, 21.559], [0.147, 6.26, 23.145], [5.691, 7.984, 18.266], [1.801, 3.847, 19.916], [1.903, 3.598, 22.04], [3.649, 6.26, 23.147], [0.238, 4.071, 17.766], [8.9, 2.161, 23.569], [7.153, 5.006, 21.561], [0.228, 10.472, 19.436], [5.76, 10.049, 15.062], [6.813, 0.249, 12.162], [7.401, 9.091, 17.597], [6.359, 5.464, 15.545], [4.942, 3.791, 12.209], [7.267, 9.154, 15.75], [4.696, 1.618, 13.376], [3.707, 8.946, 17.805], [7.444, 2.147, 14.168], [2.215, 7.782, 15.994], [7.322, 1.687, 17.535], [0.376, 10.627, 15.662], [2.227, 2.231, 13.416], [2.294, 1.152, 11.943], [1.369, 4.731, 13.246], [3.557, 3.667, 17.962], [6.236, 0.857, 13.812], [10.22, 1.576, 18.343], [2.98, 10.48, 15.133], [3.359, 1.74, 15.026], [8.348, 4.149, 15.731]]}, "run_times": ["melt and quench of 2 cells with the learned potential PET-MAD, 64 runs (164 atoms): 2,207 to 5,026 s each on 4 vCPUs (AMD EPYC, Intel Xeon).", "r²SCAN relaxation, 128 runs (164 atoms): 118 to 1,129 s each on 16 vCPUs (AMD EPYC, Intel Xeon).", "HSE06 single point, 4 runs (164 atoms): 443 to 894 s each on 16 vCPUs (AMD EPYC, Intel Xeon)."]}